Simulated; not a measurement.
{"subject": "Segregation of Pt to the coincidence interface of Mo(110) with Ti-terminated TiN(111)", "series": ["Guests at the coincidence interface of Mo(110) with Ti-terminated TiN(111), in which the guest changes", "Pt at the interfaces of Mo (bcc), in which the other material or the faces that meet changes"], "method": "Plane-wave PAW r²SCAN, at a cutoff of 570 eV, with no spin–orbit coupling, zero-point energy or entropy. The periodic cell has 175 sites and one guest for every 0.98 nm² of the interface, 7.7 Å from its images. Its size is fixed, and its second interface, whose atoms are held, is 13.5 Å away across the Mo. The learned potential PET-MAD proposed forms at the interface from 43 starts. r²SCAN relaxed 8 of those forms, mostly the likeliest to be lowest. The perfect crystal, in a cell of 128 sites, was searched likewise. The starts had the guest both on sites and in holes, and an atom that it replaces goes to the perfect crystal. A guest beside a vacancy wasn't tried, and a large one may lie lower there. Nor was it tried on the sites of the TiN or inside that, where it may lie lower. Relaxations ran to 0.015 eV/Å, looser than the program's default, on 4 k-points with a Gaussian smearing of 0.25 eV. Each energy is a single point on 24 k-points, at a smearing of 0.15 eV, with a search for lower electronic states, extrapolated to no smearing. In those the program solves a few k-points and interpolates to the rest, which isn't its default, and the search's trials take a coarser mesh. The other cells' meshes are about as dense. The other methods are such single points on r²SCAN's lowest structures, scaled to their own volume of Mo: PBEsol (480 eV, lengths × 0.9932) and RPBE (480 eV, lengths × 1.008). Neighbours are an element's atoms up to 1.25 times as far as its nearest. A segregation energy is a form's energy less that of the guest's lowest form in the perfect crystal, so a negative one means that the interface binds it. Whether the guest would dissolve or precipitate isn't tested.", "known_errors": "In our tests on 6 cases at interfaces, twice the area moved the lowest segregation energy by 0.04 eV on average (8% of the mean size, and at most 0.11 eV), and the change in the work of separation by 0.07 eV on average (8% of the mean size, and at most 0.18 eV). Harder searches on other potentials found a form over 0.05 eV lower, in the bulk or at the interface, in none of 20 random cases, and on the faces in 4 of 20. None of those tests had a compound wire or SiO2. ", "lab_check": "Too few measurements could be compared to pass or fail our segregation energies at interfaces. Against the only one, a loosely measured enthalpy at Al's interface with Al₂O₃, r²SCAN bound the guest too weakly, by 57% of the measured size.", "clean_interface": {"method": "r²SCAN", "surface_cells_of_wire_and_partner": [14, 13], "angle_between_their_shortest_lattice_vectors_deg": 0.8, "wire_strain_percent": 0, "partner_principal_strains_percent": [0.2, -2.7], "wire_thickness_A": 13.5, "partner_thickness_A": 9.7, "wire_atoms_in_a_full_layer": 14, "wire_atoms_added_at_the_interface": 0, "wires_outer_layers": [{"atoms": 14, "spacing_from_the_partners_first_layer_A": 2.35}], "pairs_across_the_interface": {"Mo-N": {"shortest_A": 3.59}, "Mo-Ti": {"shortest_A": 2.71, "within_3.77_A": {"pairs_per_nm2": 51.9, "mean_A": 3.07}}}, "work_of_separation_J_m2": 5.09, "work_of_parting_one_layer_within_the_wire_J_m2": 6.05, "found_by": "learned potentials' searches over translations and the number of the wire's atoms, with the lowest forms relaxed in r²SCAN. The orientation and termination were chosen, and the interface was kept sharp."}, "in_the_perfect_crystal": [{"form": "in place of Mo", "r²SCAN": {"site_without_the_guest": {"neighbours": "14 Mo at a mean 2.91 Å", "Voronoi_volume_A3": 15.6}, "guest_to_neighbours_A": {"Mo": [2.78, 2.78, 2.78, 2.78, 2.78, 2.78, 2.78, 2.79, 3.1, 3.1, 3.1, 3.1, 3.1, 3.1]}, "guest_Voronoi_volume_A3": 16.1, "largest_move_of_the_host_A": 0.06, "guest_Bader_charge_e": -1.36, "guest_Hirshfeld_moment_muB": 0.0}, "PBEsol": {"guest_Hirshfeld_moment_muB": 0.0}, "RPBE": {"guest_Hirshfeld_moment_muB": 0.0}}], "at_the_interface": [{"form": "in place of Mo, 1.2 Å from the plane", "such_places_per_nm2": 1.02, "r²SCAN": {"site_without_the_guest": {"neighbours": "10 Mo at a mean 2.89 Å and 3 Ti at a mean 2.92 Å", "Voronoi_volume_A3": 16.1}, "guest_to_neighbours_A": {"Ti": [2.64, 2.83, 2.95], "Mo": [2.75, 2.79, 2.82, 2.83, 2.84, 2.86, 3.02, 3.07, 3.18, 3.19]}, "guest_Voronoi_volume_A3": 16.4, "largest_move_of_the_host_A": 0.1, "guest_Bader_charge_e": -1.69, "guest_Hirshfeld_moment_muB": 0.0, "segregation_energy_eV": -1.01}, "PBEsol": {"guest_Hirshfeld_moment_muB": 0.0}, "RPBE": {"guest_Hirshfeld_moment_muB": 0.0}}, {"form": "in place of Mo, 1.2 Å from the plane", "such_places_per_nm2": 1.02, "r²SCAN": {"site_without_the_guest": {"neighbours": "10 Mo at a mean 2.89 Å and 3 Ti at a mean 2.92 Å", "Voronoi_volume_A3": 16.2}, "guest_to_neighbours_A": {"Ti": [2.64, 2.88, 2.91], "Mo": [2.76, 2.8, 2.81, 2.81, 2.84, 2.86, 3.03, 3.1, 3.17, 3.21]}, "guest_Voronoi_volume_A3": 16.5, "largest_move_of_the_host_A": 0.12, "guest_Bader_charge_e": -1.68, "guest_Hirshfeld_moment_muB": 0.0, "segregation_energy_eV": -1.01}}, {"form": "in place of Mo, 1.2 Å from the plane", "such_places_per_nm2": 1.02, "r²SCAN": {"site_without_the_guest": {"neighbours": "10 Mo at a mean 2.90 Å and 3 Ti at a mean 2.94 Å", "Voronoi_volume_A3": 16.3}, "guest_to_neighbours_A": {"Ti": [2.66, 2.81, 3.02], "Mo": [2.78, 2.8, 2.8, 2.81, 2.84, 2.87, 3.05, 3.12, 3.15, 3.22], "N": [3.64, 3.87, 3.95]}, "guest_Voronoi_volume_A3": 16.6, "largest_move_of_the_host_A": 0.14, "guest_Bader_charge_e": -1.67, "guest_Hirshfeld_moment_muB": 0.0, "segregation_energy_eV": -0.98}}, {"form": "in place of Mo, 1.2 Å from the plane", "such_places_per_nm2": 1.02, "r²SCAN": {"site_without_the_guest": {"neighbours": "10 Mo at a mean 2.89 Å, 3 Ti at a mean 2.97 Å and 3 N at a mean 4.15 Å", "Voronoi_volume_A3": 16.2}, "guest_to_neighbours_A": {"Ti": [2.65, 2.93, 3.05], "Mo": [2.74, 2.76, 2.78, 2.79, 2.83, 2.85, 3.1, 3.14, 3.15, 3.18], "N": [3.48, 4.27]}, "guest_Voronoi_volume_A3": 16.6, "largest_move_of_the_host_A": 0.1, "guest_Bader_charge_e": -1.62, "guest_Hirshfeld_moment_muB": 0.0, "segregation_energy_eV": -0.98}}, {"form": "in place of Mo, 1.2 Å from the plane", "such_places_per_nm2": 1.02, "r²SCAN": {"site_without_the_guest": {"neighbours": "10 Mo at a mean 2.90 Å, 3 Ti at a mean 2.98 Å and 3 N at a mean 4.08 Å", "Voronoi_volume_A3": 16.4}, "guest_to_neighbours_A": {"Ti": [2.65, 2.84, 3.17], "Mo": [2.75, 2.77, 2.78, 2.81, 2.83, 2.85, 3.12, 3.15, 3.17, 3.18], "N": [3.48, 4.17, 4.35]}, "guest_Voronoi_volume_A3": 16.7, "largest_move_of_the_host_A": 0.12, "guest_Bader_charge_e": -1.62, "guest_Hirshfeld_moment_muB": 0.0, "segregation_energy_eV": -0.97}}, {"form": "in place of Mo, 1.2 Å from the plane (the roomiest site)", "such_places_per_nm2": 1.02, "r²SCAN": {"site_without_the_guest": {"neighbours": "10 Mo at a mean 2.91 Å, 3 Ti at a mean 2.97 Å and 3 N at a mean 3.97 Å", "Voronoi_volume_A3": 16.5}, "guest_to_neighbours_A": {"Ti": [2.68, 2.73, 3.18], "Mo": [2.79, 2.81, 2.81, 2.82, 2.82, 2.87, 3.09, 3.15, 3.16, 3.23], "N": [3.57, 3.98, 4.0]}, "guest_Voronoi_volume_A3": 16.8, "largest_move_of_the_host_A": 0.13, "guest_Bader_charge_e": -1.65, "guest_Hirshfeld_moment_muB": 0.0, "segregation_energy_eV": -0.95}}, {"form": "in place of Mo, 3.4 Å from the plane (the tightest site)", "such_places_per_nm2": 1.02, "r²SCAN": {"site_without_the_guest": {"neighbours": "14 Mo at a mean 2.90 Å", "Voronoi_volume_A3": 15.5}, "guest_to_neighbours_A": {"Mo": [2.75, 2.77, 2.77, 2.77, 2.78, 2.8, 2.8, 2.81, 3.05, 3.06, 3.06, 3.08, 3.11, 3.14]}, "guest_Voronoi_volume_A3": 16.0, "largest_move_of_the_host_A": 0.17, "guest_Bader_charge_e": -1.35, "guest_Hirshfeld_moment_muB": 0.0, "segregation_energy_eV": -0.04}}], "lowest_form": {"segregation_energy_eV": {"r²SCAN": -1.01, "PBEsol": -0.97, "RPBE": -0.95}, "agreement": "The methods agree on the sign. In r²SCAN, PBEsol and RPBE the interface binds the guest. They span 0.06 eV, or 6% of the largest."}, "cohesion": {"method": "The cell is parted between its two materials by 13 Å of vacuum, with a dipole correction, and relaxed. The change in the work of separation is the guest's energy on the faces less that in its lowest form at the interface (Rice and Wang's measure), so a positive one strengthens it and a negative one embrittles it. This is ideal brittle parting, with no plasticity, and it matters only as far as the guest gathers there. r²SCAN relaxed 3 of the potential's forms on the faces. The two materials stay joined at the cell's second interface.", "lab_check": "This sort missed its lab check, of the sign of a guest's effect on adhesion. With the guest in the lowest form that counted on either face, r²SCAN (in some cases r²SCAN+rVV10) had the right sign in 12 of 13 cases where it lowers a measured adhesion, and in 6 of 11 where it raises one (3 of 11 before we found values on oxides' faces unsound, and stopped counting them). With the guest kept on the wire's face those were 9 of 13 and 9 of 11. Most of the measurements are loose, and a bare face can be far more reactive than a real one.", "doubts": ["Some of these results are doubtful; see the notes after them."], "with_the_guest_on_the_face_of_the_wire": {"form": "in place of Mo, in the outermost plane of the face of Mo", "r²SCAN": {"site_without_the_guest": {"neighbours": "10 Mo at a mean 2.87 Å"}, "guest_to_neighbours_A": {"Mo": [2.7, 2.7, 2.8, 2.8, 2.81, 2.81, 3.03, 3.04, 3.11, 3.12]}, "largest_move_of_the_host_A": 0.09, "guest_Bader_charge_e": -1.28, "guest_Hirshfeld_moment_muB": 0.0, "change_in_work_function_eV": 0.0, "segregation_energy_eV": -1.29}, "PBEsol": {"guest_Hirshfeld_moment_muB": 0.0}, "RPBE": {"guest_Hirshfeld_moment_muB": 0.0}, "change_in_work_of_separation_eV_per_guest": {"r²SCAN": -0.28, "PBEsol": -0.22, "RPBE": -0.32}, "at_this_coverage": {"r²SCAN": {"J_m2": -0.05, "percent_of_the_clean_work": -0.9}}, "agreement": "The methods agree on the sign. In r²SCAN, PBEsol and RPBE it lowers the work of this parting, which isn't the easiest. They span 0.10 eV, or 31% of the largest."}, "with_the_guest_on_the_face_of_the_other_material": {"form": "added, 1.9 Å beyond the outermost plane of the face of TiN", "r²SCAN": {"guest_to_neighbours_A": {"Ti": [2.5, 2.5, 2.5], "N": [3.42, 3.46, 3.47]}, "largest_move_of_the_host_A": 0.04, "guest_Bader_charge_e": -1.2, "guest_Hirshfeld_moment_muB": 0.26, "change_in_work_function_eV": -0.17, "segregation_energy_eV": -1.45}, "PBEsol": {"guest_Hirshfeld_moment_muB": 0.03}, "RPBE": {"guest_Hirshfeld_moment_muB": 0.13}, "change_in_work_of_separation_eV_per_guest": {"r²SCAN": -0.44, "PBEsol": -0.23, "RPBE": -0.66}, "at_this_coverage": {"r²SCAN": {"J_m2": -0.07, "percent_of_the_clean_work": -1.4}}, "agreement": "The methods agree on the sign. In r²SCAN, PBEsol and RPBE it lowers the work of separation of the interface. They span 0.43 eV, or 65% of the largest."}, "notes_on_the_results": {"doubts": ["In r²SCAN, PBEsol and RPBE, on the faces, the cell without the guest is magnetic, and the guest can change its moments."]}}, "structure": {"about": "The lowest form at the interface, relaxed in r²SCAN, in Å, from the guest outwards. The interface is normal to z.", "cell": [[7.276, 2.573, 0.0], [-1.819, 12.863, 0.0], [1.408, 1.398, 23.122]], "atoms": "Pt 0.00 0.00 0.00; Ti 0.08 1.43 2.22; Mo 1.02 -2.55 -0.12; Mo 2.79 0.02 -0.13; Mo -0.89 -1.26 -2.36; Mo -2.82 0.02 -0.13; Ti -1.31 -1.14 2.24; Mo -0.99 2.65 -0.12; Mo 0.94 1.35 -2.34; Ti 1.61 -1.15 2.19; Mo -1.73 -2.47 -0.10; Mo 1.73 2.53 -0.12; Mo -1.77 1.31 -2.30; Mo 1.84 -1.22 -2.30; N -1.40 0.58 3.38; N 1.54 0.58 3.38; Ti -2.89 1.43 2.26; N 0.12 -2.01 3.40; Ti 3.05 1.43 2.21; Ti 0.14 -3.73 2.20; Mo 0.06 -3.80 -2.33; Mo -3.61 -1.23 -2.32; Mo -3.67 2.61 -0.12; Mo 3.76 -2.48 -0.11; Mo 0.03 0.06 -4.56; Mo 0.03 3.91 -2.38; Ti 0.06 -0.28 4.60; N -0.04 3.14 3.40; Ti 1.43 3.97 2.23; Ti -1.56 3.96 2.24; N -2.80 -2.00 3.40; N 3.04 -2.01 3.40; Mo -0.78 -5.05 -0.12; Ti -2.76 -3.73 2.20; Mo -2.67 -3.81 -2.32; Mo 2.79 -3.80 -2.34; Mo 0.95 -2.52 -4.55; Mo 0.92 5.21 -0.15; Mo -2.70 0.06 -4.56; Ti 3.03 -3.74 2.21; Mo -2.69 3.91 -2.38; Mo 2.76 0.06 -4.55; Mo 2.74 3.91 -2.36; Mo -0.87 2.62 -4.57; Ti 1.46 2.29 4.61; Ti -1.49 2.27 4.62; Mo 1.96 -5.06 -0.14; Ti -2.87 -0.28 4.62; N 2.92 3.14 3.40; Ti 3.00 -0.29 4.60; Mo -1.78 -2.52 -4.56; N -3.00 3.14 3.42; Mo -1.76 5.24 -0.16; Ti -1.35 -2.87 4.61; Mo 1.86 2.63 -4.57; Ti 1.57 -2.87 4.60; N -1.32 -4.59 3.41; N 1.61 -4.60 3.41; N 0.01 1.41 5.87; N -1.37 -1.16 5.86; N 1.56 -1.16 5.86; Mo 3.68 -2.51 -4.55; Mo -3.59 2.62 -4.57; Ti -0.12 4.84 4.62; N 2.95 1.41 5.87; N -2.95 1.41 5.88; N 1.31 5.69 3.41; Ti -1.33 -6.32 2.22; N -1.63 5.69 3.41; Mo 0.97 -6.37 -2.36; Mo -0.86 -5.09 -4.57; Ti -0.22 6.53 2.23; Mo -0.87 -1.23 -6.78; N 0.15 -3.73 5.87; Mo 0.94 1.34 -6.79; Mo 0.95 5.20 -4.58; Mo -1.76 -6.37 -2.35; Ti 4.50 -2.88 4.60; Mo 1.87 -5.09 -4.57; Ti 0.16 -5.45 4.61; Mo 1.86 -1.23 -6.79; Mo -1.78 1.35 -6.80; Mo -1.78 5.20 -4.58; Mo 1.88 6.49 -2.37; N 1.38 3.98 5.88; N -1.57 3.98 5.88; Ti 2.83 4.85 4.62; Ti -1.45 0.54 7.13; Ti 1.50 0.55 7.12; N 4.53 -4.60 3.41; Ti -3.06 4.84 4.61; Ti 0.12 -2.02 7.13; Ti 2.74 6.54 2.23; N -2.78 -3.73 5.86; N 3.07 -3.73 5.87; Ti -0.07 3.11 7.13; Ti 3.09 -5.45 4.61; Mo -3.60 -1.23 -6.79; Mo 0.03 -3.80 -6.80; Mo 0.04 3.92 -6.81; Ti -2.83 -2.02 7.13; Ti 3.06 -2.02 7.13; Mo -2.61 -7.62 -0.16; Mo -2.69 -3.80 -6.79; Mo 2.76 -3.80 -6.81; Ti 2.87 3.11 7.12; Mo -2.69 3.92 -6.81; Mo 2.77 3.92 -6.81; N 0.07 -0.31 8.33; Ti -3.01 3.11 7.13; Ti -1.29 -4.59 7.14; Ti 1.64 -4.60 7.13; N -1.28 -6.31 5.87; N 1.42 2.25 8.34; N -1.54 2.25 8.35; N -0.17 6.55 5.88; N -2.89 -0.31 8.34; N 3.02 -0.30 8.33; N -1.31 -2.87 8.33; N 1.62 -2.87 8.33; Mo 0.04 0.06 -8.99; Ti 1.33 5.68 7.13; N 2.77 6.55 5.88; Ti -1.60 5.69 7.13; Mo -2.69 -7.66 -4.58; Mo 0.95 -6.37 -6.82; Mo -2.68 0.06 -9.01; Mo 0.93 -2.51 -9.01; Mo 2.76 0.06 -8.99; Mo -0.86 2.64 -9.04; Mo -1.79 -6.37 -6.81; Mo -1.80 -2.51 -9.00; Mo 1.87 2.63 -9.02; Mo 1.86 6.49 -6.82; Ti -0.05 1.41 9.51; N -0.15 4.82 8.35; Ti 4.57 -4.60 7.13; Ti -1.36 -1.14 9.51; Ti 1.60 -1.14 9.51; N 4.54 -2.88 8.33; N 0.18 -5.45 8.33; N 2.78 4.82 8.35; Ti 2.93 1.42 9.50; Mo -3.59 2.64 -9.04; Ti -3.03 1.40 9.51; N -3.08 4.82 8.34; Ti 0.19 -3.73 9.53; Ti 1.29 3.97 9.52; Mo -0.89 -5.09 -9.03; Ti -1.65 3.97 9.53; Mo 0.95 5.21 -9.05; Mo 1.84 -5.09 -9.04; Mo -1.79 5.21 -9.05; Ti 4.55 -1.15 9.52; Ti 3.10 -3.73 9.53; Mo -3.62 -5.09 -9.02; N 1.28 7.40 8.34; Mo -0.85 -1.23 -11.24; Mo 1.00 1.38 -11.25; Mo 1.84 -1.25 -11.22; Mo -1.72 1.39 -11.24; Ti -1.28 -6.31 9.53; Ti -0.20 6.55 9.54; Mo -3.56 -1.21 -11.25; Mo -0.05 -3.83 -11.23; Ti 2.70 6.54 9.53; Mo 0.09 3.96 -11.25; Mo -2.70 -7.66 -9.05; Mo -2.75 -3.83 -11.21; Mo -4.45 1.39 -11.24; Mo 2.68 -3.83 -11.25; Mo -2.66 3.95 -11.26; Mo 0.91 -6.38 -11.27; Mo -1.85 -6.39 -11.27; Mo 1.86 6.50 -11.27"}, "run_times": ["relaxations with the learned potential PET-MAD, which propose the guest's sites, 3 runs (128 to 175 atoms): 94 to 202 s each on 16 vCPUs (AMD EPYC, Intel Xeon).", "r²SCAN relaxation, 4 runs (128 to 129 atoms): 215 to 1,170 s each on 8 vCPUs (AMD EPYC, Intel Xeon).", "r²SCAN single point, with a search for lower electronic states, in the DFT code, 10 runs (128 to 175 atoms): 343 to 3,008 s each on 16 vCPUs (AMD EPYC, AMD EPYC 9755, Intel Xeon).", "PBEsol stresses of the perfect crystal, for its lattice, in the DFT code (1 atoms): 5 s on 16 vCPUs (AMD EPYC).", "PBEsol single point, with a search for lower electronic states, in the DFT code, 4 runs (128 to 175 atoms): 385 to 885 s each on 16 vCPUs (AMD EPYC, Intel Xeon).", "RPBE stresses of the perfect crystal, for its lattice, in the DFT code (1 atoms): 4 s on 16 vCPUs (AMD EPYC).", "RPBE single point, with a search for lower electronic states, in the DFT code, 4 runs (128 to 175 atoms): 377 to 672 s each on 16 vCPUs (AMD EPYC, Intel Xeon).", "r²SCAN relaxation, 10 runs (175 atoms): 276 to 1,446 s each on 16 vCPUs (AMD EPYC, Intel Xeon, Intel Xeon 6975P-C).", "r²SCAN relaxation, in which at least one calculation stopped for want of memory, 4 runs: 567 to 2,406 s each on 16 vCPUs (AMD EPYC, Intel Xeon).", "r²SCAN relaxation (175 atoms): 40 s on one H200.", "r²SCAN relaxation, 2 runs (175 to 176 atoms): 45 to 58 s each on one H100.", "r²SCAN relaxation, 2 runs (175 to 176 atoms): 650 to 896 s each on 32 vCPUs (AMD EPYC, Intel Xeon).", "r²SCAN single point, with a search for lower electronic states, in the DFT code (175 atoms): 74 s on one H200.", "r²SCAN single point, with a search for lower electronic states, in the DFT code, 3 runs (175 to 176 atoms): 80 to 115 s each on one H100.", "PBEsol single point, with a search for lower electronic states, in the DFT code, 3 runs (175 to 176 atoms): 40 to 66 s each on one H100.", "RPBE single point, with a search for lower electronic states, in the DFT code, 3 runs (175 to 176 atoms): 37 to 47 s each on one H100."]}